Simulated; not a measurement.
{"formula": "YPtF7", "space_group": "P2_1/c", "property": "spin–orbit splittings at the band edges", "method": {"name": "r²SCAN with spin–orbit coupling", "program": "dft", "known_error": "In our tests on 11 semiconductors with no atom heavier than tellurium, r²SCAN's split-off energies were typically 5% under the measured ones (in Carrier and Wei, arXiv:cond-mat/0403409), while its gaps are usually too narrow, and its spin splittings have had only one test against measurement (Sakano et al., arXiv:1205.3005)."}, "notes": ["The bands, and so the gap, were made self-consistent with spin–orbit coupling, with no atom moved.", "The crystal has an inversion, which with time reversal keeps every level twofold, so no band's spins are split.", "The remaining notes are on the crystal's structure and ground state.", "In our tests on compounds of Rh, Ir, Pd, Pt or Au with oxygen or a halogen, the gap in r²SCAN was typically 30 to 50% narrower than HSE06's, which may itself be too wide.", "With spin–orbit coupling a gap in r²SCAN is usually too narrow, so it needn't be nearer the real one than the gap without."], "caution": "The crystal's structure or ground state is in some doubt; see the notes after the results.", "structure": {"cell": {"a": 8.784, "b": 5.442, "c": 11.871, "beta": 117.69}, "sites": [["Y", "4e", 0.1865, 0.2386, 0.264], ["Pt", "4e", 0.2718, 0.7418, 0.0426], ["F", "4e", 0.0234, 0.7462, 0.95], ["F", "4e", 0.0341, 0.5949, 0.7315], ["F", "4e", 0.2557, 0.5556, 0.1759], ["F", "4e", 0.2749, 0.0626, 0.4582], ["F", "4e", 0.2764, 0.0383, 0.1342], ["F", "4e", 0.294, 0.5664, 0.4136], ["F", "4e", 0.4797, 0.2254, 0.3606]], "relaxed_in": "r²SCAN", "starting_structure": "a calculated one from the Materials Project"}, "values": {"r²SCAN_gap_without_the_coupling_eV": 2.96, "r²SCAN_gap_with_the_coupling_eV": 2.77, "valence_top_at": "Γ", "conduction_bottom_at": "Γ", "valence_spin_splitting_meV": 0, "valence_spin_splitting_coefficient_α_eV_Å": 0, "conduction_spin_splitting_meV": 0, "conduction_spin_splitting_coefficient_α_eV_Å": 0}, "ground_state": {"method": "r²SCAN", "program": "dft", "energy_above_hull_meV_per_atom": 0, "magnetic_order": "none"}, "notes_on_the_results": {"notes": ["Without the coupling, neither edge is a threefold level that lies clear of the other bands, so no split-off energy is given.", "The remaining notes are on the crystal's structure and ground state.", "The ground state's band edges weren't searched for again with spin–orbit coupling, so its gap with that may be too wide."]}, "run_times": {"this_property": ["r²SCAN+SOC single point with band energies (36 atoms, 24 k-points, with a search for the band edges over many further k-points): 25 s on 16 vCPUs (AMD EPYC)."]}}